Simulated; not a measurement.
{"formula": "TiCrAl6", "space_group": "P4/mmm", "property": "magnetic ground state among collinear orders", "method": {"name": "r²SCAN", "program": "dft", "known_error": "On metals of V to Ni other than oxides and halides in our tests, it told rightly whether a magnet has a net moment or is an antiferromagnet in 82 of 96, made strong magnets' net moments 14% too large on average, and gave moments to 13 of 22 that have no magnetic order. Its competing phases and elements may have used any of our builds. Put on one zero, their energies agreed within 0.13 meV per atom in nine of ten, but about one magnetic run in fifty ended in another state."}, "notes": ["The moments are spins alone, and a site's is that within a sphere whose radius is about 0.4 of its atom's shortest bond.", "A label such as Al1 counts that element's sites, in the structure's order.", "r²SCAN puts the magnetic metals Cr, Fe and Co too low in energy beside many of their compounds, so one that has been made can seem unstable, most of all where that element is among its competing phases.", "Plain r²SCAN's moments in the antiferromagnetic metals that we tested were about right where the measured ones are large, but 1 to 2 μB too high where those are about 2 μB or less. Plain r²SCAN also gives moments, small or large, to many metals that have no magnetic order."], "caution": "Some of these results are doubtful; see the notes after them.", "values": {"magnetic_order": "antiferromagnetic", "kind_of_order_is_decided_in_this_method": true, "net_moment_μB_per_formula_unit": 0.0, "site_moments_μB": {"Cr": [2.68, -2.68], "Al1": [0.08, -0.08], "Al3": [0.05, -0.05]}, "list_of_orders": [{"order": "parallel spins", "energy_meV_per_magnetic_atom": 0}, {"order": "the ground state's order (spins opposed in none of the Cr–Cr pairs at 3.82 Å and all at 8.29 Å)", "energy_meV_per_magnetic_atom": 9.6}, {"order": "spins opposed in 1/4 of the Cr–Cr pairs at 3.82 Å and none at 8.29 Å", "energy_meV_per_magnetic_atom": 25}, {"order": "spins opposed in half of the Cr–Cr pairs at 3.82 Å and none at 8.29 Å", "energy_meV_per_magnetic_atom": 89}, {"order": "spins opposed in all of the Cr–Cr pairs at 3.82 Å and all at 8.29 Å", "energy_meV_per_magnetic_atom": 218}]}, "structure": {"cell": {"a": 3.821, "c": 8.29}, "sites": [["Ti", "1a", 0, 0, 0], ["Cr", "1d", 0.5, 0.5, 0.5], ["Al", "1b", 0, 0, 0.5], ["Al", "1c", 0.5, 0.5, 0], ["Al", "4i", 0, 0.5, 0.2553]], "relaxed_in": "r²SCAN", "starting_structure": "a guess, made by putting other elements into another crystal's structure, and relaxing or resizing it with learned potentials"}, "ground_state": {"method": "r²SCAN", "program": "dft", "energy_above_hull_meV_per_atom": 9}, "notes_on_the_results": {"notes": ["By their coarse meshes of k-points, the list's energies can be several meV off.", "Spins are parallel out to 7.64 Å, and opposed in all of the Cr–Cr pairs at 8.29 Å and in none at 8.54 Å. The spins form alternating (001) layers, 8.3 Å apart.", "This is the lowest state found from eight collinear starts. The list's distances and energies, per Cr, are from rougher runs with fewer k-points, on the structure relaxed from parallel spins. With the full k-points, and relaxed only where that promised a gain, this state lies 5.0 meV per Cr below parallel spins. Relaxing this order promised next to no gain, so its structure is the one to which the parallel start relaxed. The list leaves out further states, from +117 up."]}}